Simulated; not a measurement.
{"formula": "Ca3Pt7Si4", "space_group": "C2/m", "property": "optical response and colour of a metal", "method": {"name": "r²SCAN", "program": "dft", "known_error": "In our tests on 21 metals, its reflectance near 633 nm missed the measured one by 4 percentage points in the median, but by 19 to 28 in copper, TiN and AuAl₂, and in an earlier test by 38 in VN."}, "notes": ["The spectrum is that of independent particles, without local fields or spin–orbit coupling. The free electrons' damping isn't calculated, but taken as 0.1 eV. The transitions between bands are smeared by 0.1 eV, and their lifetimes, which would smooth peaks and dips, are left out.", "A reflectance is a flat surface's at normal incidence, and the colour is that of its mirror reflection in daylight. They and ε are means over polarisations. The film is free-standing and has that mean ε, and the sunlight is AM1.5G. The sphere is far smaller than the wavelength, and a value for a range is a mean over photon energy.", "The lowest plasmon is taken as the first energy at which ε₁ rises through zero with an ε₂ under 2, or under 5 if that zero is sharp. The strongest peak of energy loss can lie far higher. Over 8 eV ε₁ often grazes zero, so the plasmon can be many eV wide, and another zero could have counted. Its energy hasn't been tested against measurement."], "values": {"unscreened_plasma_energy_of_free_electrons_eV": 2.94, "least_unscreened_plasma_energy_over_polarisations_eV": 2.56, "polarisation_of_plasmon_and_onset": "in the direction in which the crystal conducts best", "lowest_plasmon_eV": 16.84, "interband_onset_eV": null, "reflectance_percent": {"450 nm": 49, "550 nm": 47, "633 nm": 52, "650 nm": 53}, "permittivity_at_633_nm": {"ε1": -0.9, "ε2": 16}, "interband_ε2": {"0.5 eV": 69, "0.75 eV": 40, "1 eV": 29, "1.25 eV": 27, "1.5 eV": 24, "2 eV": 16, "3 eV": 13, "5 eV": 6.4}, "plasmonic_quality_−ε1/ε2_at_633_nm": 0.05, "colour_CIELAB": {"L*": 75, "a*": 3, "b*": 0, "C*": 3}, "sunlight_absorbed_by_an_opaque_piece_percent": 45, "daylight_through_a_10_nm_film_percent": 29, "width_of_hyperbolic_range_eV": 0.0, "absorption_of_a_small_sphere_in_water_um2_per_um3": {"400 to 700 nm": 16, "700 to 1350 nm": 5.4}, "mean_interband_ε2_from_800_to_2500_nm": 35}, "structure": {"cell": {"a": 15.368, "b": 4.01, "c": 9.442, "beta": 125.31}, "sites": [["Ca", "2a", 0, 0, 0], ["Ca", "4i", 0.3327, 0, 0.3387], ["Pt", "2c", 0, 0, 0.5], ["Pt", "4i", 0.1689, 0, 0.4146], ["Pt", "4i", 0.3016, 0, 0.9481], ["Pt", "4i", 0.4953, 0, 0.735], ["Si", "4i", 0.1124, 0, 0.8299], ["Si", "4i", 0.3326, 0, 0.7257]], "relaxed_in": "r²SCAN", "starting_structure": "a calculated one from the Alexandria database"}, "ground_state": {"method": "r²SCAN", "program": "dft", "energy_above_hull_meV_per_atom": 43, "magnetic_order": "none"}, "notes_on_the_results": {"notes": ["The free electrons' plasma energy is 2.94 eV (3.1 along b, 3.1 at 5° from a and 2.6 nearly perpendicular to the ab plane). The plasmon is given for light polarised in the direction in which the crystal conducts best. That polarisation's ε₁ first rises through zero at 0.95 eV, but with an ε₂ of 23 that is too damped to count as a plasmon. The lowest zero that is sharp, or has little loss, is the plasmon at 16.84 eV.", "For light polarised in the direction in which the crystal conducts best, the ε₂ of the transitions between bands is already over 1 at 0.3 eV, the lowest energy that is looked at, so no onset is given. A clear window, in which it stays under 1 just above the plasmon, is looked for only where the plasmon lies under 5 eV.", "At 633 nm, by axis, ε is −3.1 + 15i at 3° from c, −0.69 + 18i along b and 1.1 + 16i nearly perpendicular to the bc plane. Depending on the polarisation, the reflectance runs from 49 to 53%, a contrast of 4 points.", "The absorption of a small sphere of it in water has no strong, clear peak between 0.5 and 5 eV, but rises to 64 μm² per μm³ by 5 eV. The sphere's plasmon needs ε₁ near −3.5 and a small ε₂.", "From 3.49 eV to 5.76 eV, ε₁ is negative for one polarisation and positive for another, and that is the widest of several such stretches. But to count as hyperbolic it has to be larger in size than ε₂ in both, and no such range is 0.05 eV wide. Within that stretch it comes nearest at 4.32 eV, where ε is −1.8 + 8.3i along b and 1.0 + 8.0i perpendicular to the ab plane."]}, "run_times": {"this_property": ["r²SCAN single point with independent-particle optics (14 atoms, 288 k-points, 209 bands, k·p interpolation between the k-points): 1.8 min on 16 vCPUs (AMD EPYC)."]}}